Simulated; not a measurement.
{"formula": "Fr3VOF5", "space_group": "I4mm", "property": "band gap", "method": {"name": "HSE06, without phonons or spin–orbit coupling, but for the values that name the coupling", "program": "dft", "known_error": "In our tests on seven magnetic oxides of Ti or V, HSE06's gap was 0.9 to 2.2 eV wider than the measured one."}, "notes": ["Excitations within a partly filled d shell can absorb light far below this gap.", "That is with the moments along c, and is only an estimate, since a magnet's band edges may be other states in the two methods.", "Coordinates of k are in the reciprocal axes of the conventional cell.", "The remaining notes are on the crystal's structure and ground state.", "Nearly all the compounds of Fr from which the hull is built are copies of like elements' compounds, so a missing competing phase is likelier than usual.", "r²SCAN+U can choose the wrong magnetic order, or give one to a crystal that really has none.", "A U can give moments to a compound with one d electron that really has none, as it does the metal SrVO₃, and VO₂, whose ions really pair."], "caution": "The crystal's structure or ground state is in some doubt; see the notes after the results.", "values": {"band_gap_eV": 4.11, "gap_type": "direct", "valence_top_at": "zone-boundary point k = (0.5, 0.5, 0)", "conduction_bottom_at": "zone-boundary point k = (0.5, 0.5, 0)", "least_direct_gap_eV": 4.11, "band_gap_with_spin_orbit_eV": 4.11, "sizes_of_the_largest_moments_within_atomic_spheres_μB": {"V": 0.74}}, "structure": {"cell": {"a": 6.798, "c": 9.547}, "sites": [["Fr", "2a", 0, 0, 0], ["Fr", "4b", 0, 0.5, 0.2475], ["V", "2a", 0, 0, 0.4897], ["O", "2a", 0, 0, 0.3173], ["F", "2a", 0, 0, 0.7019], ["F", "8c", 0.2008, 0.2008, 0.513]], "relaxed_in": "r²SCAN+U (U = 1 eV on V)", "starting_structure": "a guess, made by putting other elements into another crystal's structure, with its cell estimated from like compounds, by learned potentials and a fit to DFT's volumes"}, "ground_state": {"method": "r²SCAN+U", "program": "dft", "energy_above_hull_meV_per_atom": 0, "band_gap_eV": 2.3, "band_gap_with_spin_orbit_eV": 2.3, "magnetic_order": "ferromagnetic", "kind_of_order_is_decided_in_this_method": false}, "notes_on_the_results": {"notes": ["Both edges belong to the majority spin.", "The valence bands are as high at the zone-boundary point k = (0.5, 0.5, 0.5), to within 0.01 eV.", "Spin–orbit coupling doesn't change the gap in r²SCAN+U on this structure, and so is taken not to change HSE06's.", "The remaining notes are on the crystal's structure and ground state.", "The magnetic order is undecided, since the lowest states are too close to rank with confidence.", "The gap depends on the order: in r²SCAN+U and on the same k-points, another state, with opposed spins and no net moment, has a gap that is 0.07 eV wider."]}, "run_times": {"this_property": ["HSE06 single point with band energies (10 atoms, 3×3×3 k-mesh, bands at 4 k-points, spin-polarised): 27 s on 16 vCPUs (Intel Xeon)."]}}